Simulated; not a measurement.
{"layers_of": "NH3", "formula": "H3N", "series": "Only the coverage changes.", "face": "Al₃Ta(110)", "about": "Part of a network of reactions for the thermal atomic layer deposition of Al3Ta on itself. The slab was cut from the crystal at rev-vdW-DF2's lattice (a = 3.846, c = 8.550 Å), and is 8.1 Å thick, with its lowest 57% of atoms held and Al outermost. In rev-vdW-DF2 it had the lowest surface energy of 23 endings of 9 low-index faces that aren't polar, each in its smallest cell, at chemical potentials midway between those of the film's equilibria with its two neighbouring solids. In rev-vdW-DF2's tests of this slab with Cl, CO and an adatom, a finer k-mesh than the energies' moved an energy of adsorption by up to 0.01 eV (0.7%), a wider cell (where the site was the same) by 0.01 eV (0.6%), and more held layers by 0.04 eV (2.3%), where the percentages are of those energies' mean size.", "method": "Plane-wave PAW DFT in our DFT code. rev-vdW-DF2 made the structures and vibrations, from starts that learned potentials proposed, and r²SCAN+rVV10, optB88-vdW and RPBE are single points on those structures. optB88-vdW is close kin to rev-vdW-DF2, so their agreement shows little. RPBE has no dispersion, so it binds large fragments too weakly, to the slab and to each other. A star marks what is adsorbed. Energies are electronic, with no zero-point energy unless they say so. PET-MAD ran with D3 dispersion. The slab is Al66Ta18, with its lowest 48 atoms held, in a cell of 1.40 nm² by 25 Å, with a dipole correction. Its k-mesh is 2×2 shifted for structures and 3×3 for energies, which are extrapolated from a Gaussian smearing of 0.2 eV. Each energy had a search for lower electronic states. rev-vdW-DF2's also tested for a magnet, and the other methods have spin only where it found one. Each layer is the lowest that was found with every copy whole and touching the slab, and with no atom of the slab over about 1.8 Å from its site. It has to repeat with the cell, so an order that doesn't fit is missed. Copies may not come within bonding distance, of about 1.25 single bonds, except by metal, Si or B atoms, or as bare P. Nothing here tests a layer against breaking up, or against a compound of the film.", "known_errors": ["Against 9 binding energies of H, O and small molecules on Ru, Rh and Ir, derived from measurements, the mean absolute error was 0.33 eV (29% of the mean size) in rev-vdW-DF2, 0.49 (43%) in r²SCAN+rVV10, 0.33 (29%) in optB88-vdW and 0.29 (25%) in RPBE. In rev-vdW-DF2, all of them were too strong. RPBE's error is mostly that of NH₃ and two alkanes, which it binds too weakly or not at all. In rev-vdW-DF2, 7 differences between them of over 0.2 eV (0.61 on average) were 25% off, and 100% had the right sign. So rev-vdW-DF2 missed our pass mark (0.2 eV and 25%, with differences under 50% off and 85% right in sign). Trends between faces are barely tested. No measured case had a halogen, a precursor or a large ligand, or was on Mo or a compound.", "Against the 7 densest layers seen in vacuum on Ru and Rh, the mean absolute error was 0.10 of a layer (17% of the mean size) in rev-vdW-DF2, 0.14 (23%) in r²SCAN+rVV10, 0.10 (17%) in optB88-vdW and 0.08 (14%) in RPBE. Ours end where one more molecule binds by under 30 kT, partly at assumed temperatures, and Cl's and Br's were 56% and 31% too dense in rev-vdW-DF2, though slow sticking may limit the measured ones. Against 2 measured falls of binding with coverage on Ru, the mean absolute error was 0.18 eV (41% of the mean size) in rev-vdW-DF2, 0.15 (34%) in r²SCAN+rVV10, 0.18 (40%) in optB88-vdW and 0.07 (16%) in RPBE. So rev-vdW-DF2 met our pass mark (20% in the layers, and 0.2 eV and 50% in the falls). No measured case was of a large ligand, or on Mo or a compound.", "For 42 random fragments and faces, a search twice as long from another seed differed by 0.010 eV a copy on average over 216 counts (4% of their mean change with coverage), and 0.24 at worst, where no atom of the slab had moved by over 0.8 Å. Where one had, it was 0.037 eV a copy on average over 69 counts (11% of their mean change with coverage), and 0.23 at worst.", "In 54 random cases with no spin in the narrower cells, VASP's r²SCAN+rVV10 gave the changes in a copy's mean energy with coverage within 0.011 eV of this program's on average (2.4% of their mean size), and 0.05 eV at worst."], "search": "At each count the learned potential PET-MAD began 64 to 96 relaxations, of ordered and random arrangements and of changes to the lowest. Another learned potential also ranked the lowest, with short anneals. DFT relaxed up to 4 of each count, and a lower one may exist.", "reaction": "NH3(g) → NH3*", "how_to_read": "A further copy's energy is the mean for those added since the row before. Structures have z from the clean slab's highest atom, and leave out H. Distances between copies leave out H. Only the last listed copy vibrates, with everything else still, and it needn't be a typical one.", "clean_face_in_rev-vdW-DF2": {"sides_Å": [[10.88, 0.0], [-2.72, 12.82]], "repeats_of_its_smallest_cell": 6, "work_function_eV": 4.01, "highest_atoms_Å": "Ta 2.72 0.00 -1.26; Ta 8.16 0.00 -1.26; Ta 5.44 4.28 -1.26; Ta 0.00 4.27 -1.26; Ta 2.72 8.55 -1.26; Ta 8.16 8.55 -1.26; Al 5.44 0.00 -1.05; Al 0.00 0.00 -1.05; Al 8.16 4.28 -1.05; Al 2.72 4.27 -1.05; Al 5.44 8.55 -1.05; Al 0.00 8.55 -1.05; Al 6.80 2.14 0.00; Al 1.36 2.14 0.00; Al -1.36 6.41 0.00; Al 4.08 6.41 0.00; Al 6.80 10.69 0.00; Al 1.36 10.69 0.00; Al 4.08 2.14 0.00; Al 9.52 2.14 0.00; Al 6.80 6.41 0.00; Al 1.36 6.41 0.00; Al 4.08 10.69 0.00; Al -1.36 10.69 0.00"}, "layers": [{"copies": 1, "per_nm²": 0.7, "each_further_copy_eV": {"rev-vdW-DF2": -0.86, "r²SCAN+rVV10": -0.96, "optB88-vdW": -0.86, "RPBE": -0.55, "range": "0.41 eV, 51% of their mean size (0.10 eV without RPBE)", "signs": "agree"}, "in_rev-vdW-DF2": {"copies_by_their_bonds": {"N to 1 Al": 1}, "bonds_to_the_slab_Å": {"N–Al": "2.10"}, "mean_bader_charge_e": -0.06, "work_function_eV": 3.33, "largest_move_of_a_slab_atom_Å": 0.11, "the_last_copy's_wavenumbers_cm-1": "27i 54 121 293 564 584 1193 1580 1584 3291 3409 3415", "structure_Å": "N 4.06 10.66 2.21"}}, {"copies": 4, "per_nm²": 2.9, "each_further_copy_eV": {"rev-vdW-DF2": -0.67, "r²SCAN+rVV10": -0.72, "optB88-vdW": -0.67, "RPBE": -0.32, "range": "0.40 eV, 67% of their mean size (0.05 eV without RPBE)", "signs": "agree"}, "mean_of_all_copies_eV": {"rev-vdW-DF2": -0.72, "r²SCAN+rVV10": -0.78, "optB88-vdW": -0.72, "RPBE": -0.38}, "in_rev-vdW-DF2": {"copies_by_their_bonds": {"N to 1 Al": 4}, "bonds_to_the_slab_Å": {"N–Al": "2.10"}, "to_the_nearest_other_copy_Å": "5.43", "mean_bader_charge_e": -0.13, "work_function_eV": 2.22, "largest_move_of_a_slab_atom_Å": 0.09, "the_last_copy's_wavenumbers_cm-1": "55 69 121 283 546 578 1146 1553 1575 3249 3374 3389", "structure_Å": "N 4.07 2.50 2.16; N 4.10 10.31 2.15; N -1.35 10.31 2.15; N 9.50 2.51 2.15"}}, {"copies": 6, "per_nm²": 4.3, "each_further_copy_eV": {"rev-vdW-DF2": -0.51, "r²SCAN+rVV10": -0.48, "optB88-vdW": -0.51, "RPBE": -0.13, "range": "0.38 eV, 93% of their mean size (0.03 eV without RPBE)", "signs": "agree"}, "mean_of_all_copies_eV": {"rev-vdW-DF2": -0.65, "r²SCAN+rVV10": -0.68, "optB88-vdW": -0.65, "RPBE": -0.29}, "in_rev-vdW-DF2": {"copies_by_their_bonds": {"N to 1 Al": 6}, "bonds_to_the_slab_Å": {"N–Al": "2.10 to 2.11"}, "to_the_nearest_other_copy_Å": "4.75", "mean_bader_charge_e": -0.19, "work_function_eV": 2.15, "largest_move_of_a_slab_atom_Å": 0.08, "the_last_copy's_wavenumbers_cm-1": "59 92 116 282 537 569 1128 1547 1563 3220 3349 3362", "structure_Å": "N 4.12 2.36 2.17; N 4.04 10.49 2.17; N -1.32 10.91 2.17; N 9.48 1.93 2.17; N 6.84 6.64 2.17; N 1.32 6.21 2.17"}}, {"copies": 8, "per_nm²": 5.7, "each_further_copy_eV": {"rev-vdW-DF2": -0.24, "r²SCAN+rVV10": -0.23, "optB88-vdW": -0.25, "RPBE": 0.26, "range": "0.51 eV, 208% of their mean size (0.02 eV without RPBE)", "signs": "differ, but only by RPBE's"}, "mean_of_all_copies_eV": {"rev-vdW-DF2": -0.55, "r²SCAN+rVV10": -0.57, "optB88-vdW": -0.55, "RPBE": -0.16}, "in_rev-vdW-DF2": {"copies_by_their_bonds": {"N to 1 Al": 8}, "bonds_to_the_slab_Å": {"N–Al": "2.12 to 2.22"}, "to_the_nearest_other_copy_Å": "3.16 to 4.41", "mean_bader_charge_e": -0.2, "work_function_eV": 2.21, "largest_move_of_a_slab_atom_Å": 0.09, "the_last_copy's_wavenumbers_cm-1": "74 121 145 270 529 561 1128 1537 1566 3200 3325 3336", "structure_Å": "N 6.86 5.62 2.11; N 1.42 5.62 2.11; N 4.09 1.78 2.17; N -1.30 7.23 2.11; N 4.14 7.23 2.11; N 4.06 11.12 2.17; N -1.38 11.12 2.16; N 9.53 1.79 2.17"}}], "denser_layers": "With 9 copies PET-MAD's relaxations left no such layer: a copy rose out of contact with the slab (32 starts). DFT didn't try that count. So the last row is where the search ended, and a real layer may saturate before or after it.", "whether_the_methods_agree_on_further_copies": {"margin_eV": 0.05, "on_each_member's_sign": {"agree": 3, "disagree": 1}, "on_each_pair's_order": {"agree": 6, "disagree": 0}}, "at_equilibrium": {"about": "Which of these counts, or none, has the lowest free energy under 10 Pa of NH3 as an ideal gas. Every copy is given the last one's harmonic vibrations, or the nearest row's where that copy isn't bound as most are, with modes under 50 cm⁻¹ raised to that. The entropy of their arrangement is left out, so it's rough, and it says nothing of how fast the layer forms, or of whether it reacts instead.", "°C": [200, 300, 400], "copies": {"rev-vdW-DF2": [0, 0, 0], "r²SCAN+rVV10": [0, 0, 0], "optB88-vdW": [0, 0, 0], "RPBE": [0, 0, 0]}, "the_next_lowest_in_rev-vdW-DF2": ["1, at +0.22 eV a cell", "1, at +0.43 eV a cell", "1, at +0.63 eV a cell"]}, "run_times": ["a search for a fragment's layers with the learned potential PET-MAD (132 atoms): 1,911 s on 16 vCPUs (AMD EPYC).", "anneals by molecular dynamics, and relaxations with a learned potential, and not DFT, 4 runs (88 to 116 atoms): 101 to 127 s each on one shared H100.", "relaxations with a learned potential, and not DFT, 4 runs (88 to 116 atoms): 1 to 5 s each on one shared H100.", "rev-vdW-DF2 relaxation of a slab in our DFT code, 15 runs (84 to 116 atoms): 35 to 447 s each on 16 vCPUs (AMD EPYC).", "rev-vdW-DF2 single point on a slab in our DFT code, with a search for lower electronic states, 6 runs (84 to 116 atoms): 18 to 457 s each on 16 vCPUs (AMD EPYC).", "r²SCAN+rVV10 single point on a slab in our DFT code, with a search for lower electronic states, 5 runs (84 to 116 atoms): 126 to 283 s each on 16 vCPUs (AMD EPYC).", "optB88-vdW single point on a slab in our DFT code, with a search for lower electronic states, 5 runs (84 to 116 atoms): 29 to 98 s each on 16 vCPUs (AMD EPYC).", "RPBE single point on a slab in our DFT code, with a search for lower electronic states, 5 runs (84 to 116 atoms): 28 to 87 s each on 16 vCPUs (AMD EPYC).", "rev-vdW-DF2 force constants of an adsorbate by finite differences in our DFT code, 4 runs (88 to 116 atoms): 437 to 868 s each on 16 vCPUs (AMD EPYC)."]}